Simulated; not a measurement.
{"formula": "Ag3CuSe2", "space_group": "I4_132", "property": "refractive index and optical absorption", "method": {"name": "r²SCAN by independent particles, moved to HSE06's gap, without excitons, local fields, phonons or spin–orbit coupling", "program": "dft", "known_error": "In our tests on 54 crystals with direct gaps over 1.2 eV, it missed the refractive index measured below the gap by 3% on average, while Abbe numbers were about a quarter too high, and absorption near the edge was often only half the measured."}, "notes": ["The onsets share the error of HSE06's gap. In our tests on 80 compounds of Cu or Ag, HSE06 missed the measured gap by 0.35 eV on average, and was usually too narrow.", "The remaining notes are on the crystal's structure and ground state.", "r²SCAN puts Cu's and Ag's filled d levels too high, so such a compound's gap is typically 0.6 to 1.1 eV too narrow, and can close."], "caution": "Some of these results are doubtful; see the notes after them.", "structure": {"cell": {"a": 9.941}, "sites": [["Ag", "24f", 0.3585, 0, 0.25], ["Cu", "8a", 0.125, 0.125, 0.125], ["Se", "16e", 0.2596, 0.2596, 0.2596]], "relaxed_in": "r²SCAN", "starting_structure": "a guess, made by putting other elements into another crystal's structure, and relaxing or resizing it with learned potentials"}, "values": {"refractive_index_at_long_wavelengths": 3.4, "electronic_permittivity": 11.6, "refractive_index_at_589_nm": 3.36, "abbe_number": null, "onset_of_direct_absorption_at_1_per_μm_eV": 0.87, "onset_above_band_gap_eV": 0.3, "onset_of_direct_absorption_at_10_per_μm_eV": 1.55, "direct_absorption_at_589_nm_per_μm": 24, "efficiency_of_an_ideal_solar_cell_0.5_μm_thick_by_direct_absorption_percent": 15.2}, "ground_state": {"method": "r²SCAN", "program": "dft", "energy_above_hull_meV_per_atom": 5, "magnetic_order": "none"}, "notes_on_the_results": {"notes": ["Every transition is moved up by 0.40 eV, which makes the least direct gap 0.56 eV, as in HSE06. That is also its band gap.", "The transition across r²SCAN's least direct gap, at Γ, is forbidden or nearly so: its Kane energy 2|p|²/m is under 0.01 eV. The first transition at that point whose mean Kane energy is 1 eV or more lies 0.32 eV higher.", "Direct absorption that is under 1 per μm, but can still matter in a thick piece, begins at the least direct gap of 0.56 eV.", "Up to 8 eV, the mean ε₂, smoothed by 0.1 eV, has peaks of 7.2 at 2.0 eV and 11 at 3.5 eV.", "Light of 589 nm lies above the direct gap, so the index there is the real part of a complex one, which we haven't tested and which can change fast with the wavelength. The index doesn't rise from 656 nm to 486, where it is 3.54 and 3.32, so it has no Abbe number.", "Sunlight (AM1.5G) offers 64.2 mA/cm² above the band gap of 0.56 eV, of which a film 500 nm thick on a mirror, with no reflection at its front, absorbs 55.9. With only the radiative loss of a perfect absorber with that gap, a film's efficiency would be 15.2%. That is as uncertain as the absorption near the edge.", "The shift exceeds the gap that it corrects, so the strength of the absorption near the edge is uncertain."]}, "run_times": {"this_property": ["HSE06 single point, 2 runs (24 atoms, 32 k-points): 62 to 80 s each on 16 vCPUs (AMD EPYC).", "HSE06 single point with band energies (24 atoms, 32 k-points, bands at 2 k-points): 80 s on 32 vCPUs (Intel Xeon).", "r²SCAN single point with independent-particle optics (24 atoms, 4×4×4 k-mesh, 310 bands, k·p interpolation between the k-points): 2.2 min on 4 vCPUs (AMD EPYC).", "r²SCAN single point with independent-particle optics (24 atoms, 4×4×4 k-mesh, 1 k-point for the optics, 30 empty bands): 67 s on 4 vCPUs (AMD EPYC).", "Together these used 94 vCPU-minutes."]}}